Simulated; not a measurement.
{"formula": "BiMgO3", "space_group": "R3", "property": "Seebeck coefficient against doping and temperature", "of": {"carriers": "electrons"}, "method": {"name": "Boltzmann equation at a constant relaxation time, on r²SCAN's bands with spin–orbit coupling", "program": "The DFT code and BoltzTraP2 26.3.1", "known_error": "In our only tests with gaps over 1 eV in r²SCAN, on three oxides and TiCoSb, whose gaps reach 2.2 eV, it fell short of all 14 measured coefficients, typically by a third."}, "notes": ["BoltzTraP2 interpolated the bands from 196 k-points that symmetry leaves distinct, and misses further points near the edges by about 1 meV.", "Each mass is that of one parabolic band with as many electrons and the same conductivity or Seebeck coefficient. Those are of the electrons alone, and count the undoped crystal's own among them.", "The values without an axis are for grains of all orientations side by side.", "While one sign of carrier conducts, the coefficient depends on how the relaxation time changes with energy, and not on its length. The second set of values has scattering in proportion to the density of states, which in doped crystals missed measurements by more, nearly always falling short, and sometimes had the wrong sign.", "The highest power factor is sought among the dopings of 10¹⁷ to 10²¹ per cm³ that give the coefficient the carriers' own sign, and leave the Fermi level within 0.5 eV of the gap.", "Doping only moves the Fermi level in the static crystal's bands, which is crude at 10²¹ per cm³. Phonon drag and polarons are left out, and whether the crystal can be so doped or so heated isn't calculated.", "The remaining notes are on the crystal's structure and ground state.", "The gap in r²SCAN is typically 20 to 30% too narrow, by our tests."], "caution": "Some of these results are doubtful; see the notes after them.", "values": {"net_doping_per_cm3": [1e+18, 1e+19, 1e+20, 1e+21], "seebeck_coefficient_microvolt_per_K": {"300 K": [-539, -342, -160, -48], "600 K": [-635, -437, -245, -90], "900 K": [-654, -492, -298, -124]}, "seebeck_coefficient_with_scattering_by_density_of_states_microvolt_per_K": {"300 K": [-483, -288, -114, -16], "600 K": [-574, -376, -186, -37], "900 K": [-614, -428, -233, -61]}, "seebeck_coefficient_by_axis_microvolt_per_K": {"a": {"300 K": [-536, -339, -157, -44], "600 K": [-629, -431, -239, -84], "900 K": [-644, -484, -290, -115]}, "c": {"300 K": [-543, -346, -164, -50], "600 K": [-641, -443, -251, -96], "900 K": [-664, -500, -305, -132]}}, "conductivity_over_relaxation_time_1e18_per_ohm_m_s": {"300 K": [0.019, 0.19, 1.9, 15], "600 K": [0.017, 0.17, 1.7, 14], "900 K": [0.016, 0.15, 1.5, 12]}, "conductivity_over_relaxation_time_by_axis_1e18_per_ohm_m_s": {"a": {"300 K": [0.015, 0.15, 1.4, 11], "600 K": [0.013, 0.13, 1.3, 9.9], "900 K": [0.012, 0.11, 1.1, 8.6]}, "c": {"300 K": [0.028, 0.28, 2.7, 23], "600 K": [0.026, 0.26, 2.5, 22], "900 K": [0.025, 0.23, 2.3, 20]}}, "undoped_seebeck_coefficient_microvolt_per_K": {"900 K": -267}, "undoped_seebeck_coefficient_with_scattering_by_density_of_states_microvolt_per_K": {"900 K": -584}, "undoped_seebeck_coefficient_by_axis_microvolt_per_K": {"a": {"900 K": -233}, "c": {"900 K": -300}}, "undoped_conductivity_over_relaxation_time_1e18_per_ohm_m_s": {"900 K": 0.0047}, "undoped_conductivity_over_relaxation_time_by_axis_1e18_per_ohm_m_s": {"a": {"900 K": 0.0035}, "c": {"900 K": 0.0071}}, "undoped_carriers_of_each_sign_per_cm3": {"900 K": 2.1e+17}, "fermi_level_above_the_conduction_band_bottom_eV": {"300 K": [-0.1, -0.04, 0.04, 0.22], "600 K": [-0.25, -0.13, 0.0, 0.2], "900 K": [-0.43, -0.26, -0.07, 0.17]}, "conductivity_mass_in_electron_masses": {"300 K": [1.5, 1.5, 1.5, 1.9], "600 K": [1.6, 1.6, 1.7, 2.0], "900 K": [1.9, 1.9, 1.9, 2.3]}, "seebeck_mass_in_electron_masses": {"300 K": [1.4, 1.4, 1.5, 1.6], "600 K": [1.5, 1.5, 1.5, 1.6], "900 K": [1.5, 1.5, 1.5, 1.6]}, "highest_power_factor_over_relaxation_time_1e10_W_per_m_K2_s": {"300 K": 4.9, "600 K": 13, "900 K": 20}, "doping_at_that_power_factor_per_cm3": {"300 K": 2e+20, "600 K": 4e+20, "900 K": 6e+20}, "seebeck_coefficient_at_that_power_factor_microvolt_per_K": {"300 K": -130, "600 K": -141, "900 K": -160}, "gap_of_these_bands_eV": 1.25}, "structure": {"cell": {"a": 5.542, "c": 14.216}, "sites": [["Bi", "3a", 0, 0, 0], ["Bi", "3a", 0, 0, 0.2738], ["Mg", "3a", 0, 0, 0.4829], ["Mg", "3a", 0, 0, 0.7745], ["O", "9b", 0.017, 0.313, 0.8731], ["O", "9b", 0.0289, 0.6151, 0.0435]], "relaxed_in": "r²SCAN", "starting_structure": "a calculated one from the Alexandria database"}, "ground_state": {"method": "r²SCAN", "program": "dft", "energy_above_hull_meV_per_atom": 76, "magnetic_order": "none"}, "notes_on_the_results": {"notes": ["The undoped crystal's own electrons and holes change the coefficient by 10 μV/K or more up to 10¹⁸ per cm³ at 900 K, and the second set's often at heavier doping and lower temperature too. Those values hang on the gap, and on giving electrons and holes the same relaxation time. r²SCAN usually makes a gap too narrow. HSE06 gives these bands a gap of 1.97 eV.", "The bands have a gap of 1.25 eV, against a gap of 1.25 eV without spin–orbit coupling.", "Within 0.3 eV of their bottom, the conduction bands have minima at Γ (one valley).", "The undoped values hang on the gap, and the coefficient above all on the assumption that electrons and holes have the same relaxation time. At 300 and 600 K the gap is too wide for the sums to give them."]}, "run_times": {"this_property": ["r²SCAN+SOC single point with band energies, 2 runs (10 atoms, 4×4×4 k-mesh): 13 s (bands at 60 k-points) and 26 s (bands at 176 k-points) on 16 vCPUs (AMD EPYC).", "BoltzTraP2, band interpolation and Boltzmann transport (10 atoms, 4 bands, 196 irreducible k-points): 5 s on 4 vCPUs (AMD EPYC).", "BoltzTraP2, band interpolation and search for valleys (10 atoms, 4 bands, 196 irreducible k-points): 3 s on 4 vCPUs (AMD EPYC).", "Together these used 11 vCPU-minutes."]}}